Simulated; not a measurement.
{"formula": "Hf2SnF11", "space_group": "Ibam", "property": "Bader charges", "method": {"name": "r²SCAN, with Bader's analysis of the density", "program": "our DFT code", "known_error": "In our tests on over 100 crystals, our DFT code's and VASP's mean charges of an element differed by 0.01 e in the median, and by about 0.3 e at most, in perchlorates, where our DFT code's match a calculation with all the electrons."}, "notes": ["A Bader charge is not an oxidation state: in a salt it's usually smaller, and in an alloy it also counts how the atoms share the space.", "Our own script averages the atoms' charges, and gives any maximum of the density on a bond between two like atoms of a non-metal or metalloid to those atoms.", "The values leave out spin–orbit coupling.", "The remaining notes are on the crystal's structure and ground state.", "r²SCAN can choose the wrong magnetic order, or give one to a crystal that really has none."], "caution": "The crystal's structure or ground state is in some doubt; see the notes after the results.", "structure": {"cell": {"a": 7.694, "b": 9.847, "c": 10.485}, "sites": [["Hf", "8j", 0.1373, 0.3186, 0], ["Sn", "4a", 0, 0, 0.25], ["F", "4d", 0.5, 0, 0], ["F", "8j", 0.1278, 0.7187, 0], ["F", "16k", 0.103, 0.1822, 0.1425], ["F", "16k", 0.2296, 0.0732, 0.3662]], "relaxed_in": "r²SCAN", "starting_structure": "a calculated one from the Alexandria database"}, "values": {"mean_charges_e": {"Hf": 2.95, "Sn": 2.35, "F": -0.75}, "mean_basin_volumes_Å3": {"Hf": 9.6, "Sn": 12.7, "F": 14.2}}, "ground_state": {"method": "r²SCAN", "program": "our DFT code", "energy_above_hull_meV_per_atom": 112, "magnetic_order": "antiferromagnetic"}, "notes_on_the_results": {"notes": ["The basins leave out 5% of the cell, where the density is under 0.001 electrons per bohr³.", "The remaining notes are on the crystal's structure and ground state.", "Where a spin is spread over several atoms, as here, the gap in r²SCAN was typically about half of HSE06's in our tests.", "By the formula's charges, its Sn has a partly filled s shell, so in the real crystal those ions may split into two valences, and have no moments. In our tests the lowest forms of BaBiO₃, SrBiO₃ and BiO₂ had two Bi sites and no moments."]}, "run_times": {"this_property": ["Our DFT code, r²SCAN single point with Bader charges (56 atoms, 128 k-points, spin-polarised): 2.1 min on 16 vCPUs (AMD EPYC)."]}}